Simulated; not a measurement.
{"formula": "YAg2", "space_group": "Imma", "property": "plasma frequency and Fermi velocity", "method": {"name": "r²SCAN", "program": "The DFT code and BoltzTraP2 26.3.1", "known_error": "In our tests on 28 metals, its plasma frequencies missed the measured ones by 13% in the median and were mostly too high, most of all in the magnets Fe and FeSn, at 1.7 and 2.6 times the measured."}, "notes": ["BoltzTraP2 interpolated the bands from 1840 irreducible k-points. The sums over the Fermi surface are at 300 K, without spin–orbit coupling. The plasma frequency is Drude's, unscreened. All electrons are taken to have one mean free path λ, which isn't calculated. Correlations that make electrons heavier are left out."], "caution": "The crystal's structure or ground state is in some doubt; see the notes after the results.", "values": {"plasma_frequency_eV": 4.21, "rms_fermi_velocity_1e5_m_per_s": 4.78, "resistivity_times_mean_free_path_1e-16_ohm_m2": 14.8, "lowest_plasma_frequency_eV": 3.4, "highest_plasma_frequency_eV": 5.24, "resistivity_times_mean_free_path_along_best_axis_1e-16_ohm_m2": 10.1, "resistivity_times_mean_free_path_along_worst_axis_1e-16_ohm_m2": 20.4}, "structure": {"cell": {"a": 4.722, "b": 6.952, "c": 8.014}, "sites": [["Y", "4e", 0, 0.25, 0.0409], ["Ag", "8h", 0, 0.0409, 0.6656]], "relaxed_in": "r²SCAN", "starting_structure": "a calculated one from the Alexandria database"}, "ground_state": {"method": "r²SCAN", "program": "dft", "energy_above_hull_meV_per_atom": 45, "magnetic_order": "none"}, "notes_on_the_results": {"notes": ["The plasma frequency is 5.24 eV along a, 3.77 along b and 3.40 along c, with a root mean square of 4.21. On their own k-mesh, these sums have 0.65 states per eV and atom at the Fermi level.", "The resistivity times λ is 10.1 × 10⁻¹⁶ Ω m² along a, 18.3 along b and 20.4 along c, with a harmonic mean of 14.8.", "The remaining notes are on the crystal's structure and ground state.", "The crystal lies 45 meV per atom above another structure of this formula, one from the Materials Project in space group I4/mmm."]}, "run_times": {"this_property": ["r²SCAN single point with band energies (6 atoms, 360 k-points, bands at 106 k-points): 14 s on 4 vCPUs (Intel Xeon).", "r²SCAN single point with band energies, 7 runs (6 atoms, 360 k-points): from 5 s (bands at 249 k-points) to 16 s (bands at 920 k-points) on 16 vCPUs, summing to 59 s.", "BoltzTraP2, band interpolation and Boltzmann transport, 4 runs (6 atoms, 5 bands): from 7 s (106 irreducible k-points) to 19 s (1,840 irreducible k-points) on 4 vCPUs (Intel Xeon), summing to 44 s.", "Together these used 20 vCPU-minutes."]}}